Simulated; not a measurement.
{"formula": "CaAgF5", "space_group": "P-1", "property": "refractive index and optical absorption", "method": {"name": "r²SCAN by independent particles, moved to HSE06's gap, without excitons, local fields, phonons or spin–orbit coupling", "program": "dft", "known_error": "In our tests on 54 crystals with direct gaps over 1.2 eV, it missed the refractive index measured below the gap by 3% on average, while Abbe numbers were about a quarter too high, and absorption near the edge was often only half the measured."}, "notes": ["If this gap lies between the filled and the empty d levels of Ag, excitations within that shell can absorb light far below it.", "The onsets share the error of HSE06's gap. In our one test on a compound with trivalent Cu, Ag or Au, the mixed-valent AgO, HSE06's gap was a few tenths of an eV narrower than the measured one, though it often overstates other metals' gaps between d levels.", "Coordinates of k are in the reciprocal axes of the conventional cell.", "The remaining notes are on the crystal's structure and ground state.", "In our tests on oxides and fluorides of Cu or Ag that is beyond divalent, the gap in r²SCAN was typically 45 to 65% narrower than HSE06's, which may itself be too wide."], "caution": "Some of these results are doubtful; see the notes after them.", "values": {"refractive_index_at_long_wavelengths": 1.7, "electronic_permittivity": 2.9, "refractive_index_at_589_nm": 1.76, "refractive_index_at_589_nm_by_polarisation": {"at 45° from a": 1.51, "at 41° from c": 1.8, "at 41° from b": 1.95}, "birefringence_at_long_wavelengths": 0.37, "birefringence_at_589_nm": 0.434, "abbe_number": 14, "onset_of_direct_absorption_at_1_per_μm_eV": 3.01, "onset_above_band_gap_eV": 0.06, "onset_of_direct_absorption_at_10_per_μm_eV": 3.79, "direct_absorption_at_589_nm_per_μm": 0, "efficiency_of_an_ideal_solar_cell_0.5_μm_thick_by_direct_absorption_percent": 3.8}, "structure": {"cell": {"a": 4.184, "b": 5.984, "c": 8.585, "alpha": 97.78, "beta": 97.35, "gamma": 107.8}, "sites": [["Ag", "1a", 0, 0, 0], ["Ag", "1b", 0, 0, 0.5], ["Ca", "2i", 0.0056, 0.4837, 0.2456], ["F", "2i", 0.1113, 0.7233, 0.0453], ["F", "2i", 0.1647, 0.3356, 0.4871], ["F", "2i", 0.1852, 0.9522, 0.8087], ["F", "2i", 0.2801, 0.8955, 0.3644], ["F", "2i", 0.4609, 0.4089, 0.1917]], "relaxed_in": "r²SCAN", "starting_structure": "a calculated one from the Alexandria database"}, "ground_state": {"method": "r²SCAN", "program": "dft", "energy_above_hull_meV_per_atom": 60, "magnetic_order": "none"}, "notes_on_the_results": {"notes": ["Every transition is moved up by 1.51 eV, which makes the least direct gap 3.00 eV, as in HSE06. The band gap in HSE06 is 2.96 eV, and without phonons nothing is absorbed between the two.", "The transition across r²SCAN's least direct gap, at a point near k = (−0.29, 0.1, 0.3), is forbidden or nearly so: its Kane energy 2|p|²/m is under 0.01 eV. No transition at that point up to 3.0 eV higher has a mean Kane energy of 1 eV.", "The polarisations' onsets lie close together: their spread, from where one reaches 1 per μm to where all do, is 0.06 eV.", "Up to 10 eV, the mean ε₂, smoothed by 0.1 eV, has peaks of 1.4 at 4.2 eV and 6.1 at 6.4 eV.", "Sunlight (AM1.5G) offers 2.1 mA/cm² above the band gap of 2.96 eV, of which a film 500 nm thick on a mirror, with no reflection at its front, absorbs 1.6. With only the radiative loss of a perfect absorber with that gap, a film's efficiency would be 3.8%. That is as uncertain as the absorption near the edge.", "The shift exceeds the gap that it corrects, so the strength of the absorption near the edge is uncertain.", "In hindsight, the test on AgO probably shows no error of HSE06's."]}, "run_times": {"this_property": ["HSE06 single point with band energies (14 atoms, 96 k-points, bands at 6 k-points): 30 s on 16 vCPUs (AMD EPYC).", "r²SCAN single point with independent-particle optics (14 atoms, 96 k-points, 48-point k-mesh for the optics, 117 bands, k·p interpolation between the k-points): 43 s on 4 vCPUs (AMD EPYC).", "r²SCAN single point with independent-particle optics (14 atoms, 96 k-points, 1 k-point for the optics, 29 empty bands): 24 s on 4 vCPUs (AMD EPYC).", "Together these used 12 vCPU-minutes."]}}